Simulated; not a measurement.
{"molecule": "AuF", "what": "The cross section and rate for the ionisation of gold monofluoride by electrons, with its polarisability, in the gas", "formula": "AuF", "about": "Each species is calculated as one molecule in vacuum, in its lowest form found. Molecules are chosen to fill series, and some have never been made.", "series": ["The ions of MF, in the gas", "The ions of AuX, in the gas", "The ions of AuFₙ, in the gas"], "method": {"structure": "The lowest form found of the neutral, a singlet, from starts that the learned potential OrbMol-v2 proposed. It was relaxed in ωB97X-D3(BJ), in PySCF.", "cross_section": "The binary-encounter-Bethe (BEB) model of Kim and Rudd (Phys. Rev. A 50, 3954), a formula with no fitted constant, on the binding and kinetic energies of Hartree–Fock orbitals from PySCF 2.15.1. Those are in def2-TZVP. The level with the largest share (99%) of the orbital that ωB97X-D3(BJ)'s ion lacks is moved to ωB97M-V's vertical ionisation energy, as is any that lies above that, and the others keep Hartree–Fock's energies, which are often too deep. The rates depend strongly on those levels, so they're rougher than the peak. It's the total over all the ions that a collision gives, but leaves out excitation followed by autoionisation. Orbitals of like energies are listed together. Atoms beyond Ne have that basis uncontracted, and SBKJC core potentials, after Huo and Kim (Chem. Phys. Lett. 319, 576). Ionisation from those cores is left out.", "on_G₀W₀'s_levels": "The same sum, on ωB97X-D3(BJ)'s orbitals in that basis, with their binding energies from PySCF's G₀W₀ (density-fitted, by analytic continuation), and with no level moved. Each estimates a band of the photoelectron spectrum, without spin–orbit coupling, though beyond about 20 eV a real band often breaks up into satellites. Levels that DFT puts deeper than 40 eV only keep DFT's energies, and are marked so. A level's make-up is Löwdin's, in the free atoms' orbitals.", "dipole_and_polarisability": "ωB97M-V without its VV10 term, in PySCF, with all electrons in x2c-TZVPPall and diffuse functions. The polarisability is the electronic part alone, from the dipole in small static fields."}, "checks_against_measurements": ["On 1 measured peak cross section of a transition metal's compound, BEB on Hartree–Fock's levels is off by 0.30 Å² (2.0%), but that is too few to judge. BEB on G₀W₀'s levels is off by 9.7%.", "The rates, and the cross sections away from the peak, aren't checked.", "On 23 measured first photoelectron bands of transition metals' compounds (mostly closed shells), G₀W₀ is off by a mean of 0.25 eV (2.6%) and at most 0.7 eV, which passes the limit of 5% that was set beforehand. Their deeper levels aren't checked.", "On 16 measured polarisabilities (of hydrides, halides, three metallocenes and OsO4), ωB97M-V is off by a mean of 0.31 Å³ (3.6%), which passes the limit of 6% that was set beforehand, as do its trends. It had no case like this one, so this counts as unchecked."], "vertical_ionisation_energy_eV": {"ωB97M-V": 10.84, "PBE0-D3(BJ)": 10.89, "r²SCAN-D4": 10.97, "B2GP-PLYP-D3(BJ)": 11.13, "CCSD(T)": 11.07}, "Hartree–Fock_orbitals_[binding_eV,kinetic_eV,electrons]": [[11.3, 64.4, 2, "moved to the ionisation energy"], [12.6, 80.4, 4], [13.5, 69.1, 4], [15.4, 72.6, 4], [16.0, 73.8, 2], [38.9, 105.4, 2], [76.0, 67.9, 6], [128.6, 52.1, 2], [712.1, 1013.5, 2]], "BEB_cross_section_Å²": {"12 eV": 0.0797, "15 eV": 0.614, "20 eV": 2.07, "30 eV": 4.18, "50 eV": 6.07, "70 eV": 6.69, "100 eV": 6.83, "200 eV": 5.93, "500 eV": 3.77, "1000 eV": 2.37}, "its_peak": {"eV": 93, "Å²": 6.84}, "BEB_rate_coefficient_for_Maxwellian_electrons_m³_per_s": {"kT = 2 eV": {"value": 8.8e-17, "with_the_methods'_highest_and_lowest_ionisation_energies": [8.1e-17, 8.8e-17]}, "kT = 3 eV": {"value": 9.1e-16, "with_the_methods'_highest_and_lowest_ionisation_energies": [8.7e-16, 9.1e-16]}, "kT = 5 eV": {"value": 7e-15, "with_the_methods'_highest_and_lowest_ionisation_energies": [6.9e-15, 7e-15]}, "kT = 10 eV": {"value": 4.1e-14, "with_the_methods'_highest_and_lowest_ionisation_energies": [4e-14, 4.1e-14]}}, "on_G₀W₀'s_levels": {"G₀W₀_levels_[binding_eV,kinetic_eV,electrons,make-up]": [[10.9, 60.0, 2, "50% Au 5d, 24% Au 6s"], [11.3, 82.5, 4, "50% F 2p, 49% Au 5d"], [12.2, 68.1, 4, "100% Au 5d"], [13.7, 70.7, 4, "51% Au 5d, 49% F 2p"], [14.5, 75.4, 2, "59% F 2p, 37% Au 5d"], [33.6, 106.7, 2, "95% F 2s"], [67.7, 68.6, 6, "100% Au 5p", "DFT's"], [116.3, 53.7, 2, "100% Au 5s", "DFT's"], [671.5, 1013.0, 2, "100% F 1s", "DFT's"]], "BEB_cross_section_Å²": {"12 eV": 0.154, "15 eV": 1.09, "20 eV": 2.87, "30 eV": 5.19, "50 eV": 7.2, "70 eV": 7.8, "100 eV": 7.89, "200 eV": 6.75, "500 eV": 4.24, "1000 eV": 2.65}, "its_peak": {"eV": 88, "Å²": 7.93}, "BEB_rate_coefficient_for_Maxwellian_electrons_m³_per_s": {"kT = 2 eV": 1.5e-16, "kT = 3 eV": 1.4e-15, "kT = 5 eV": 9.8e-15, "kT = 10 eV": 5.2e-14}, "agreement": "Its first level, at 10.86 eV, is 2% below ωB97M-V's vertical ionisation energy without its spin–orbit shift. Its peak is 16% above that on Hartree–Fock's levels, and its rate at kT = 3 eV is 54% above theirs."}, "in_ωB97M-V": {"dipole_moment_D": 4.67, "mean_polarisability_Å³": 4.26}, "atoms_in_ωB97X-D3(BJ)_Å": "Au 0.000 0.000 0.000; F 0.015 0.708 1.819", "notes_on_the_results": {"doubts": ["The spin–orbit shift, which is only rough for a transition metal's ions, is 0.21 eV for the vertical ionisation energy."]}, "run_times": ["ωB97X-D3(BJ) relaxations of a neutral species, with its vibrations, and its single points in four functionals and with spin–orbit coupling, and its ions at that structure, its Hartree–Fock orbitals and its dipole in small fields, in PySCF (2 atoms): 191 s on 4 vCPUs (AMD EPYC).", "ωB97X-D3(BJ) single points of a neutral and its cation, with the neutral's Hartree–Fock orbitals and G0W0 levels, in PySCF (2 atoms): 14 s on 4 vCPUs (Intel Xeon)."]}